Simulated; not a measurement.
{"formula": "Sc3ZrPt12", "space_group": "P4/mmm", "property": "relaxed structure and formation energy", "method": {"name": "r²SCAN", "program": "our DFT code", "known_error": "On alloys and other crystals with few anions or none in our tests, it missed measured formation enthalpies by 0.05 eV per atom and volumes by 1.5% on average. Its competing phases and elements may have used any of our builds. Put on one zero, their energies agreed within 0.13 meV per atom in nine of ten, but about one magnetic run in fifty ended in another state."}, "notes": ["A learned potential took the relaxation's first steps, and DFT finished it. No distortion of lower symmetry was looked for, except any that an order of spins or orbitals brings, so the crystal may be unstable against one.", "The values with spin–orbit coupling rest on a further run, with no atom moved. All the others leave it out. In our tests on six compounds, our DFT code and VASP differed by 0.01 eV per atom on average in the coupling's effect on the formation energy.", "The hull is built from a list of measured and predicted phases of these elements, in the same method. Most of those were relaxed by a learned potential and then loosely by DFT, which in a few left the potential's cell as it was.", "In our tests the cohesive energies of 22 transition metals missed by 0.4 eV per atom on average, and a compound carries its elements' errors in proportion.", "The states at the Fermi level are averaged over about 0.1 eV.", "A label such as Sc1 counts that element's sites, in the structure's order.", "The formation energy is relative to hcp Sc (ferromagnetic in r²SCAN, unlike the real metal; the moments lower that metal by about 40 meV per Sc atom), ω-Zr (lower in r²SCAN than its usual form) and fcc Pt.", "Our list of phases has no other structure of this formula, so none was compared."], "values": {"formation_energy_eV_per_atom": -1.126, "energy_above_hull_meV_per_atom": 0, "cohesive_energy_eV_per_atom": 6.5, "band_gap_eV": 0.0, "states_at_fermi_level_per_eV_per_atom": 0.59, "unenhanced_sommerfeld_coefficient_mJ_per_K2_per_mol_of_atoms": 1.39, "density_g_per_cm3": 16.79, "volume_Å3_per_atom": 15.87, "magnetic_order": "none", "formation_energy_with_spin_orbit_eV_per_atom": -1.094, "band_gap_with_spin_orbit_eV": 0.0, "states_at_fermi_level_with_spin_orbit_per_eV_per_atom": 0.62, "dimensions_of_bonding": 3, "is_polar": false, "nearest_neighbours_Å": {"Sc–Pt": 2.8, "Pt–Pt": 2.81, "Zr–Pt": 2.82}, "neighbours": {"Sc1 and Sc2": "12 Pt at 2.80 to 2.84 Å [cuboctahedron]", "Zr": "12 Pt (4 at 2.82 and 8 at 2.83 Å) [cuboctahedron]", "Pt1, Pt3 and Pt4": "8 Pt at 2.81 to 2.82 Å and 4 Sc at 2.80 to 2.82 Å [cuboctahedron]", "Pt2": "4 Zr at 2.82 Å and 8 Pt at 2.83 Å [cuboctahedron]", "Pt5": "8 Pt (6 at 2.82 and 2 at 2.83 Å), 2 Zr at 2.83 Å and 2 Sc at 2.84 Å [cuboctahedron]"}, "shortest_distances_of_other_pairs_Å": {"Sc–Sc": 3.94, "Zr–Zr": 3.99}, "lowest_mixture_of_other_formulas": [{"formula": "Sc2ZrPt9", "space_group": "P4/mmm", "share_of_atoms": 0.75, "formation_energy_eV_per_atom": -1.129, "structure_is_from": "Alexandria"}, {"formula": "ScPt3", "space_group": "Pm-3m", "share_of_atoms": 0.25, "formation_energy_eV_per_atom": -1.119, "structure_is_from": "the Materials Project"}], "energy_above_that_mixture_meV_per_atom": 0}, "structure": {"cell": {"a": 3.99, "c": 15.947}, "sites": [["Sc", "1a", 0, 0, 0], ["Sc", "2g", 0, 0, 0.2473], ["Zr", "1b", 0, 0, 0.5], ["Pt", "1c", 0.5, 0.5, 0], ["Pt", "1d", 0.5, 0.5, 0.5], ["Pt", "2h", 0.5, 0.5, 0.2493], ["Pt", "4i", 0, 0.5, 0.1243], ["Pt", "4i", 0, 0.5, 0.3742]], "relaxed_in": "r²SCAN", "before_relaxation": {"source": "a guess, made by putting other elements into a known structure and scaling its cell", "space_group": "P4/mmm", "cell": {"a": 4.019, "c": 16.084}, "sites": [["Sc", "1a", 0, 0, 0], ["Sc", "2g", 0, 0, 0.2508], ["Zr", "1b", 0, 0, 0.5], ["Pt", "1c", 0.5, 0.5, 0], ["Pt", "1d", 0.5, 0.5, 0.5], ["Pt", "2h", 0.5, 0.5, 0.2533], ["Pt", "4i", 0, 0.5, 0.1262], ["Pt", "4i", 0, 0.5, 0.3804]]}}, "notes_on_the_results": {"notes": ["No lower state came from starting with parallel or opposed spins."]}, "run_times": {"relaxation_and_ground_state": ["The learned potential PET-MAD, first guess at the structure, which DFT may not use (16 atoms): 10 s on 4 vCPUs (AMD EPYC).", "Our DFT code, r²SCAN single point, 2 runs (16 atoms): 20 s (32 k-points, spin-polarised) and 27 s (243 k-points, light settings) on 4 vCPUs (Intel Xeon).", "Our DFT code, r²SCAN single point, 12 runs (16 atoms): from 11 s (243 k-points, spin-polarised, light settings) to 41 s (864 k-points) on 16 vCPUs, summing to 3.8 min.", "Our DFT code, r²SCAN relaxation, 2 runs (16 atoms, 4 steps): 14 s (196 k-points) and 58 s (864 k-points) on 16 vCPUs (Intel Xeon).", "Our DFT code, r²SCAN single point with band energies (16 atoms, 196 k-points, bands at 111 k-points): 19 s on 16 vCPUs (Intel Xeon).", "Our DFT code, r²SCAN single point with density of states (16 atoms, 98 k-points, 784-point k-mesh for the density of states): 27 s on 16 vCPUs (Intel Xeon).", "Our DFT code, r²SCAN+SOC single point with density of states (16 atoms, 98 k-points, 784-point k-mesh for the density of states): 37 s on 16 vCPUs (AMD EPYC).", "Together these used 1.8 vCPU-hours."]}}